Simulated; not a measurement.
{"material": "amorphous Si₈₆C₁₄ at 2.503 g/cm³", "nominal_atomic_percent": {"C": 14.0, "Si": 86.0}, "how_its_cells_were_made": "Learned potentials (NEPs) cooled 6 melts of about 100 atoms (starting temperature 2900 to 3200 K) at 6.4 to 28 K/ps, at the stated density. Of several coolings of each, the amorphous one of lowest energy was annealed by the learned potential PET-MAD. The amorphous ones were 1 from NEP89 and 5 from the NEP fitted to PBEsol. VASP, in r²SCAN+rVV10 without spin, then relaxed each glass's atoms at 0 K. Springs hindered gas molecules from forming while it was hot. The density is an input. So fast a quench leaves far more dangling bonds than a real film has, and the composition may really crystallise or unmix.", "cell": "Number 1 of 6. One cell's values scatter about the glass's.", "atoms_in_the_cell": {"C": 14, "Si": 86}, "structure": {"method": "A learned potential's quench, last relaxed in r²SCAN+rVV10 by our DFT code.", "cubic_cell_side_angstrom": 11.967, "positions_angstrom": {"C": [[6.41, 8.69, 1.35], [4.69, 6.66, 2.55], [5.23, 1.89, 2.38], [8.27, 1.84, 1.75], [9.02, 4.08, 3.9], [4.66, 4.41, 6.98], [7.33, 1.68, 4.81], [4.97, 9.12, 4.31], [4.2, 2.2, 5.36], [7.29, 6.86, 3.88], [3.69, 4.41, 1.86], [5.05, 6.35, 11.41], [5.97, 4.25, 4.21], [6.85, 4.65, 1.51]], "Si": [[8.44, 0.01, 1.16], [10.54, 4.91, 3.16], [3.26, 0.53, 5.48], [6.26, 4.61, 6.05], [4.82, 11.06, 4.25], [6.62, 2.7, 1.29], [10.62, 8.51, 6.86], [0.03, 4.41, 9.45], [8.51, 8.97, 10.78], [7.17, 6.82, 5.86], [3.52, 2.6, 1.8], [1.43, 4.94, 5.85], [1.46, 10.51, 1.37], [4.41, 10.26, 10.95], [5.66, 2.4, 4.16], [0.51, 11.32, 7.9], [1.15, 0.49, 4.34], [6.2, 2.17, 10.98], [10.05, 5.95, 9.18], [4.92, 0.02, 2.11], [9.42, 4.14, 5.78], [11.76, 1.78, 0.95], [8.15, 5.66, 0.51], [11.77, 0.26, 9.96], [6.82, 10.56, 7.04], [5.88, 7.93, 3.05], [9.56, 11.88, 9.14], [4.37, 5.06, 3.56], [3.11, 8.64, 4.12], [2.79, 1.89, 11.67], [4.72, 2.48, 7.18], [10.18, 8.61, 1.94], [10.14, 10.94, 2.42], [3.5, 4.06, 5.51], [10.68, 0.05, 6.32], [9.59, 2.57, 0.55], [6.96, 11.79, 5.04], [1.36, 10.21, 3.73], [0.89, 3.42, 7.56], [10.77, 7.22, 3.76], [5.46, 0.23, 8.11], [7.39, 4.99, 3.32], [2.99, 11.8, 7.81], [3.73, 5.37, 10.41], [8.16, 10.34, 3.69], [8.77, 2.16, 3.59], [1.91, 8.54, 0.34], [3.87, 7.89, 7.39], [9.05, 2.02, 8.3], [10.82, 2.47, 6.81], [0.71, 4.19, 3.76], [6.06, 11.88, 10.36], [2.79, 2.15, 8.42], [6.73, 10.5, 1.82], [9.42, 6.39, 6.84], [9.2, 10.44, 7.31], [3.25, 11.68, 0.43], [5.45, 8.27, 11.65], [8.26, 11.3, 10.92], [8.67, 8.06, 4.04], [4.5, 5.77, 8.25], [1.39, 2.15, 2.76], [11.92, 9.12, 8.69], [10.69, 0.57, 4.09], [2.95, 7.36, 2.18], [7.62, 2.7, 6.48], [1.97, 5.26, 2.08], [0.18, 8.57, 5.07], [1.77, 8.29, 9.93], [11.66, 7.79, 0.36], [4.13, 3.05, 10.24], [8.12, 8.0, 0.86], [2.08, 7.34, 5.85], [5.66, 8.7, 6.08], [8.38, 2.85, 10.38], [5.13, 5.48, 1.14], [10.25, 4.77, 0.9], [10.54, 8.07, 10.24], [6.22, 6.28, 9.79], [6.62, 8.58, 9.51], [0.38, 5.59, 0.38], [3.43, 9.6, 8.94], [11.66, 11.53, 0.3], [8.15, 5.14, 10.23], [1.51, 5.95, 10.33], [0.57, 2.37, 10.79]]}}, "density": {"method": "It's an input.", "g_per_cm3": 2.5}, "pressure": {"method": "The static pressure at that density, in r²SCAN+rVV10 by our DFT code.", "known_error": "It was within 1.5 GPa of VASP's in 19 films. It depends on the quench, and isn't a prediction of a deposited film's stress.", "gpa": -0.7}, "thermal_conductivity": {"method": "Calculated by the harmonic theory of Allen and Feldman, in r²SCAN+rVV10 without spin, by our plane-wave PAW DFT code. That relaxed the cell's atoms again at its volume, to 0.003 eV/Å, and found its force constants by perturbation theory, at 500 eV and the k-point (¼, ¼, ¼). They were interpolated to 4×4×4 wavevectors. The long-ranged forces of the Born charges are left out in this cell, where the filled and empty levels at that k-point, which may be a defect's, lie within 0.5 eV, and the levels there are smeared by 0.05 eV. A mode's diffusivity sums its couplings to the others by the heat flux, and we gave that sum's delta function a Gaussian's standard deviation of 1.2 meV, which is four spacings of the lower half of the modes. The modes have Bose–Einstein statistics, and the structure is frozen at every temperature. Anharmonicity, the long free paths of sound waves, any electrons' heat and a film's interfaces are left out.", "known_error": "It failed its check, and can read far too low. For 17 films of silicon nitride, silicon and carbon at room temperature, it gave a median 0.7 of the measured value, and 0.4 to 1.0 for eight in ten. It told them apart no better than one constant does. Hydrogenated silicon came out at a third of the measured value, and a bulk diamond-like carbon at under a tenth. Three carbon films read 0.8 to 1.5 at room temperature, and 0.4 to 0.9 at 100 K.", "cautions": ["Some of these results are doubtful; see the notes after them."], "at_300_k_w_per_m_k": 0.766, "along_x_y_and_z_at_300_k_w_per_m_k": [0.741, 0.877, 0.681], "by_temperature_w_per_m_k": {"100 K": 0.426, "150 K": 0.581, "200 K": 0.674, "250 K": 0.731, "300 K": 0.766, "400 K": 0.806, "500 K": 0.827, "600 K": 0.838}, "notes_on_the_results": {"cautions": ["In this cell, halving or doubling the Gaussian changes the value at 100 K by 15%."]}}, "run_times": ["r²SCAN+rVV10 relaxation, perturbation theory and Allen–Feldman sums in our DFT code (100 atoms): 658 s on 16 vCPUs (AMD EPYC)."]}